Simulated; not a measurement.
{"formula": "La6WO12", "space_group": "R-3", "property": "point defect", "of": {"defect": "La on W's site"}, "method": {"name": "HSE06 supercell at one k-point, with the atoms held where r²SCAN left them after a search in PBEsol, and corrected for its size", "program": "VASP 6.6.1, with our DFT code for the band gap and the permittivities, and pydefect 0.10.1 for the correction", "known_error": "This sort of defect wasn't checked systematically, but donors' levels deeper than 0.1 eV were 0.3 eV from measured ones on average, and anion vacancies' 0.5 eV; it binds localised holes less deeply than our study in r²SCAN, by up to 2 eV in the widest gaps."}, "notes": ["Charges from +1 to −3 were calculated, in a supercell of 57 atoms whose images lie 9.9 Å apart. There, at one mean-value k-point, away from Γ, VASP relaxed 16 defect structures with PBEsol, and then, with r²SCAN, the best at each charge that the defect held. A relaxation stops, often at its first step in the second functional, once it is predicted to gain under 4 meV more in the first or 8 meV in the second, and that gain is counted. One that runs out of steps may have up to 50 meV left. The size correction (after Kumagai and Oba) uses a static permittivity of 20 to 29 by axis.", "Where La has a partly filled d or f shell, its levels are less sure, since its structures and spins come from semilocal functionals, and a hybrid too can misplace such a shell.", "Only the nearest neighbours are listed, so longer bonds may be left out.", "In such a compound of W, HSE06's gap may be too wide as well as too narrow, and the levels' depths err with it.", "The remaining notes are on the crystal's structure and ground state.", "In a wide-gap oxide of Ti, V, Nb, Ta, Mo or W, the gap in r²SCAN is typically 0 to 15% below the measured edge of absorption, by our tests."], "caution": "Some of these results are doubtful; see the notes after them.", "structure": {"cell": {"a": 10.305, "c": 9.935}, "sites": [["La", "18f", 0.0477, 0.7916, 0.6487], ["W", "3a", 0, 0, 0], ["O", "18f", 0.0372, 0.8095, 0.4045], ["O", "18f", 0.04, 0.8649, 0.8937]], "relaxed_in": "r²SCAN", "starting_structure": "a calculated one from the Alexandria database"}, "values": {"host_band_gap_eV": 4.57, "stable_charges": null, "transition_levels": [{"charges": "0/-1", "above_valence_band_eV": null, "below_conduction_band_eV": null}, {"charges": "-1/-2", "above_valence_band_eV": null, "below_conduction_band_eV": null}, {"charges": "-2/-3", "above_valence_band_eV": 0.85, "below_conduction_band_eV": 3.72}]}, "ground_state": {"method": "r²SCAN", "program": "our DFT code", "energy_above_hull_meV_per_atom": 0, "magnetic_order": "none"}, "notes_on_the_results": {"notes": ["VASP then ran HSE06 on two of the defect's structures and on the perfect cell, with the atoms held. Those are the states that were stable in r²SCAN or might become so, with any other spin that lay lowest in PBEsol but that neither of the two could hold, and the hybrid hasn't tested any other charge. The valence-band top is the perfect cell's highest level, moved by r²SCAN's step from its k-point to the true top, and the gap of 4.6 eV is HSE06's by our DFT code. These values leave out spin–orbit coupling, which narrows the ground state's gap by 0.10 eV.", "As the Fermi level rises through the gap, the defect's charge seems to go from 0 to −1, then −2, then −3. (0/−1) isn't settled: at a charge of 0, a further hole may well be held like the one before it, but this method can't show by how much. (−1/−2) isn't settled: at a charge of −1, a further hole may well be held like the one before it, but this method can't show by how much. (−2/−3) lies 0.85 eV above the valence-band top and 3.72 eV below the conduction-band bottom. It isn't known whether the defect can turn positive.", "Counting from the valence-band top, the study from r²SCAN's energies, in the same gap, has (0/−1) not settled; (−1/−2) not settled; (−2/−3) at 1.09 eV. That study's energy at a charge of −2 isn't plain r²SCAN's, whose self-interaction tends to spread a carrier. The trapped hole's energy is taken from its orbital, as calculated in the same structure without that carrier. Not all of that study's levels are settled.", "At a charge of −3, it has 6 O at 2.39 Å, where W had 6 O at 1.95 Å. At a charge of −2, with one unpaired electron and 81% of the atoms' spin on two O, it has 6 O at 2.27 to 2.39 Å, where W had 6 O at 1.95 Å.", "With self-interaction taken out, the study in r²SCAN traps a hole 1.09 eV from the valence-band top, at a charge of −2. Methods can differ by half an eV or more on such a carrier, even on one structure."]}, "run_times": {"this_property": ["Our DFT code, r²SCAN single point (19 atoms, 54 k-points): 10 s on 4 vCPUs (AMD EPYC).", "Our DFT code, HSE06 single point with band energies (19 atoms, 3×3×3 k-mesh, bands at 3 k-points): 98 s on 16 vCPUs (AMD EPYC).", "Our DFT code, r²SCAN single point with band energies (19 atoms, 81 k-points, bands at 4 k-points): 17 s on 4 vCPUs (AMD EPYC).", "Our DFT code, r²SCAN DFPT Γ-point phonons, permittivity and Born charges with their ground state (19 atoms, 54 k-points, further k-points of its own for the field's response): 55 s on 16 vCPUs (AMD EPYC).", "pydefect, finite-size charge corrections, 27 runs: 2 to 4 s each on 4 vCPUs, summing to 71 s.", "Its runs, timed or not, include those on the perfect crystal, and the semilocal search for the defect's structures."]}}